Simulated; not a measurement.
{"formula": "RbNaPu2Cl8", "space_group": "P2/m", "property": "relaxed structure and formation energy", "method": {"name": "r²SCAN+rVV10", "program": "dft", "known_error": "On compounds of Pa to Cm in our tests, with or without rVV10, it missed over 50 measured formation enthalpies by 0.07 to 0.08 eV per atom and 147 volumes by 2.2% on average."}, "notes": ["The values with spin–orbit coupling rest on a further run, with no atom moved and the spins started along c. All the others leave it out. With Pa to Cm we haven't tested the coupling's effect on the formation energy against measurement, and it can differ much between functionals and between programs.", "The hull is built from a list of measured and predicted phases of these elements, in the same method. Most of those were relaxed by a learned potential and then loosely by DFT, which in a few left the potential's cell as it was.", "In our tests the cohesive energies of Th to Cm missed by up to 1 eV per atom.", "The density takes Pu's mass number as 244.", "A label such as Cl1 counts that element's sites, in the structure's order.", "The formation energy is relative to bcc Rb, bcc Na, distorted δ-Pu (not its usual form, antiferromagnetic in r²SCAN+rVV10, unlike the real metal) and Cl₂ molecules.", "Our list of phases has no other structure of this formula, so none was compared.", "A partly filled 5f shell has several states in r²SCAN, and a calculation can end in one that is up to 0.1 eV per atom above the lowest, with another gap and another ranking of the magnetic orders.", "The moments on plutonium are the spins alone, without the orbital moment, which opposes the spin and is usually as large or larger. The real moments on plutonium, and their order, may be quite different, or they may vanish. With five 5f electrons plutonium's real moment is about 1 μB at most, and with six it is zero, so a larger spin here doesn't mean a larger real moment.", "Plutonium has no stable isotope, so this crystal is radioactive.", "With spin–orbit coupling a gap in r²SCAN+rVV10 is usually too narrow, so it needn't be nearer the real one than the gap without.", "r²SCAN+rVV10 can choose the wrong magnetic order, or give one to a crystal that really has none."], "structure": {"cell": {"a": 6.735, "b": 8.694, "c": 6.301, "beta": 94.29}, "sites": [["Rb", "1a", 0, 0, 0], ["Na", "1b", 0, 0.5, 0], ["Pu", "2l", 0.5, 0.2571, 0.5], ["Cl", "2m", 0.2767, 0, 0.6049], ["Cl", "2n", 0.274, 0.5, 0.636], ["Cl", "4o", 0.2699, 0.2782, 0.14]], "relaxed_in": "r²SCAN+rVV10", "before_relaxation": {"source": "a calculated one from the Alexandria database", "space_group": "P2/m", "cell": {"a": 6.778, "b": 8.619, "c": 6.963, "beta": 94.21}, "sites": [["Rb", "1a", 0, 0, 0], ["Na", "1b", 0, 0.5, 0], ["Pu", "2l", 0.5, 0.2563, 0.5], ["Cl", "2m", 0.2964, 0, 0.6322], ["Cl", "2n", 0.2917, 0.5, 0.6478], ["Cl", "4o", 0.2516, 0.2765, 0.1862]]}}, "values": {"formation_energy_eV_per_atom": -2.346, "energy_above_hull_meV_per_atom": 92, "cohesive_energy_eV_per_atom": 4.0, "band_gap_eV": 1.09, "gap_is_direct": true, "least_direct_gap_eV": 1.09, "density_g_per_cm3": 3.97, "volume_Å3_per_atom": 30.66, "magnetic_order": "antiferromagnetic", "kind_of_order_is_decided_in_this_method": true, "net_moment_μB_per_formula_unit": 0.0, "formation_energy_with_spin_orbit_eV_per_atom": -2.327, "band_gap_with_spin_orbit_eV": 0.91, "dimensions_of_bonding": 3, "is_polar": false, "nearest_neighbours_Å": {"Pu–Cl": 2.66, "Na–Cl": 2.75, "Rb–Cl": 3.11}, "neighbours": {"Rb": "6 Cl (4 at 3.11 and 2 at 3.22 Å) [RbCl₆ octahedron, angles 78 to 102°; 2 more Cl at 4.12 Å]", "Na": "6 Cl (4 at 2.75 and 2 at 3.05 Å) [NaCl₆ octahedron, uneven bonds, angles 80 to 100°]", "Pu": "6 Cl (2 at 2.66, 2 at 2.78 and 2 at 2.80 Å) [PuCl₆ octahedron, angles 74 to 103°]", "Cl1": "2 Pu at 2.80 Å (106° apart) and 1 Rb at 3.22 Å", "Cl2": "2 Pu at 2.78 Å and 1 Na at 3.05 Å", "Cl3": "1 Pu at 2.66 Å, 1 Na at 2.75 Å and 1 Rb at 3.11 Å"}, "lowest_mixture_of_other_formulas": [{"formula": "PuCl3", "space_group": "P6_3/m", "share_of_atoms": 0.5, "formation_energy_eV_per_atom": -2.514, "structure_is_from": "the Materials Project"}, {"formula": "Rb2PuCl5", "space_group": "Pnma", "share_of_atoms": 0.333, "formation_energy_eV_per_atom": -2.468, "structure_is_from": "the Materials Project"}, {"formula": "NaCl", "space_group": "Fm-3m", "share_of_atoms": 0.167, "formation_energy_eV_per_atom": -2.147, "structure_is_from": "the Materials Project"}], "energy_above_that_mixture_meV_per_atom": 92}, "notes_on_the_results": {"notes": ["DFT reaches this structure both by itself and after a learned potential has taken the relaxation's first steps. No distortion of lower symmetry was looked for, except any that an order of spins or orbitals brings, so the crystal may be unstable against one.", "The lowest orders that were compared lie within 1 meV per magnetic atom of each other, so in this method the crystal would order only below about 10 K, if at all, unless other pairs of spins couple more strongly.", "Through its 6 Cl, Na shares corners with 8 Pu. Through its 6 Cl, Pu shares edges with 2 Pu, and corners with 4 Na. That count leaves out Rb.", "The band gap is direct, at the zone-boundary point k = (0.5, 0, 0). The valence bands are as high at the zone-boundary point k = (0, 0.5, 0), to within 0.01 eV. r²SCAN puts the filled 5f levels of plutonium too high and the empty ones too low, so the real gap may be much wider than r²SCAN's, as it was by 1.5 to 2 eV in our tests of three dioxides. Here k is in the reciprocal axes of the conventional cell."]}, "run_times": {"relaxation_and_ground_state": ["The learned potential PET-OMat, first guess at the structure, which DFT may not use (12 atoms): 9 s on 4 vCPUs (Intel Xeon).", "r²SCAN+rVV10 single point, 5 runs (12 atoms, spin-polarised): from 71 s (36 k-points, light settings) to 2.0 min (24 k-points) on 4 vCPUs (Intel Xeon), summing to 8.2 min.", "r²SCAN+rVV10 single point, 25 runs (spin-polarised): from 13 s (12 atoms, 72 k-points, light settings) to 98 s (24 atoms, 18 k-points, light settings) on 16 vCPUs, summing to 19 min.", "r²SCAN+rVV10 relaxation, 4 runs (12 atoms, spin-polarised): from 58 s (60 k-points, 2 steps) to 14 min (60 k-points, 29 steps) on 16 vCPUs (Intel Xeon), summing to 19 min.", "r²SCAN+rVV10 single point with band energies, 3 runs (12 atoms, spin-polarised): from 37 s (16 k-points, bands at 14 k-points) to 1.8 min (108 k-points, bands at 37 k-points) on 16 vCPUs (Intel Xeon), summing to 3.8 min.", "r²SCAN+rVV10+SOC single point with band energies, 2 runs (12 atoms, 16 k-points): 4.5 min (bands at 14 k-points) and 16 min (with a search for the band edges over many further k-points) on 16 vCPUs (Intel Xeon).", "Together these used 17 vCPU-hours."]}}